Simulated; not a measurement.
{"formula": "C6H6N2O5", "space_group": "P-1", "property": "spin–orbit splittings at the band edges", "method": {"name": "r²SCAN with spin–orbit coupling", "program": "dft", "known_error": "In our tests on 11 semiconductors with no atom heavier than tellurium, r²SCAN's split-off energies were typically 5% under the measured ones (in Carrier and Wei, arXiv:cond-mat/0403409), while its gaps are usually too narrow, and its spin splittings have had only one test against measurement (Sakano et al., arXiv:1205.3005)."}, "notes": ["The bands, and so the gap, were made self-consistent with spin–orbit coupling, with no atom moved.", "The crystal has an inversion, which with time reversal keeps every level twofold, so no band's spins are split.", "Coordinates of k are in the reciprocal axes of the conventional cell.", "The remaining notes are on the crystal's structure and ground state.", "In a crystal of molecules, the gap in r²SCAN+rVV10 was typically 35 to 45% narrower than by G₀W₀ in our tests."], "values": {"r²SCAN_gap_without_the_coupling_eV": 2.63, "r²SCAN_gap_with_the_coupling_eV": 2.63, "valence_top_at": "zone-boundary point k = (0, 0, 0.5)", "conduction_bottom_at": "near k = (0.04, 0.33, −0.21)", "valence_spin_splitting_meV": 0, "valence_spin_splitting_coefficient_α_eV_Å": 0, "conduction_spin_splitting_meV": 0, "conduction_spin_splitting_coefficient_α_eV_Å": 0}, "structure": {"cell": {"a": 6.821, "b": 7.254, "c": 7.733, "alpha": 80.79, "beta": 74.28, "gamma": 68.97}, "sites": [["C", "2i", 0.0663, 0.2784, 0.2964], ["C", "2i", 0.0931, 0.5724, 0.774], ["C", "2i", 0.1894, 0.8331, 0.835], ["C", "2i", 0.219, 0.3302, 0.3722], ["C", "2i", 0.2271, 0.6303, 0.8424], ["C", "2i", 0.3283, 0.907, 0.9058], ["H", "2i", 0.1079, 0.4187, 0.7731], ["H", "2i", 0.2969, 0.8789, 0.3709], ["H", "2i", 0.3565, 0.5254, 0.8994], ["H", "2i", 0.3544, 0.6466, 0.3985], ["H", "2i", 0.3874, 0.1357, 0.9361], ["H", "2i", 0.4482, 0.2204, 0.5034], ["O", "2i", 0.2141, 0.5022, 0.3593], ["O", "2i", 0.2842, 0.0981, 0.8875], ["O", "2i", 0.349, 0.1796, 0.4462], ["O", "2i", 0.4075, 0.7541, 0.4012], ["O", "2i", 0.4733, 0.7901, 0.9744], ["N", "2i", 0.0325, 0.9705, 0.7677], ["N", "2i", 0.094, 0.0864, 0.298]], "relaxed_in": "r²SCAN+rVV10", "starting_structure": "a measured one from the Crystallography Open Database"}, "ground_state": {"method": "r²SCAN+rVV10", "program": "dft", "energy_above_hull_meV_per_atom": 223, "magnetic_order": "none"}, "notes_on_the_results": {"notes": ["Without the coupling, neither edge is a threefold level that lies clear of the other bands, so no split-off energy is given.", "The remaining notes are on the crystal's structure and ground state.", "Its volume ends 8% smaller than in the measured structure from which it began. The calculation leaves out thermal and zero-point expansion."]}, "run_times": {"this_property": ["r²SCAN single point, 2 runs (38 atoms): 22 s (36 k-points) and 62 s (120 k-points) on 4 vCPUs (Intel Xeon Platinum 8488C).", "r²SCAN single point with band energies, 2 runs (38 atoms, 36 k-points): 29 s (bands at 75 k-points) and 36 s (bands at 125 k-points) on 4 vCPUs (Intel Xeon 6975P-C).", "r²SCAN+SOC single point with band energies (38 atoms, 36 k-points, with a search for the band edges over many further k-points): 21 s on 16 vCPUs (AMD EPYC).", "Together these used 16 vCPU-minutes."]}}